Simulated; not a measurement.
{"formula": "K2Mo2O7", "space_group": "P-1", "property": "the electronic and static permittivities, Born charges and optical vibrations at Γ", "method": {"name": "the dielectric response, starting from the crystal as relaxed in revPBE+D3", "program": "our DFT code", "run_in": "revPBE+D3", "as_run": ["Our DFT code calculated the response to a field and the vibrations at Γ by perturbation theory in revPBE+D3, for the relaxed crystal."], "by_quantity": ["birefringence: revPBE+D3, of the electrons alone, at long wavelengths; in size", "refractive index: revPBE+D3, of the electrons alone, at long wavelengths"], "in_general": "Perturbation theory gives the electronic permittivity and, except in most magnets, the Born charges. Where it can't take the ground state's functional, another stands in. Harmonic vibrations give the ions' part. Against measurements, r²SCAN's electronic permittivity was typically 5% off (HSE06's 2%), at worst 31% high or 66% low, and the top frequency 3%. Across 120 crystals, r²SCAN's static permittivity was typically 4% off below 20, and 21% above. Our DFT code gives the electrons' response and force constants. A repeat uses VASP. Our own scripts take slopes where runs give only forces or Berry phases, impose symmetry and sum rules, find the modes, and apply Gonze and Lee's formulas."}, "notes": ["Our DFT code calculated the response to a field and the vibrations at Γ by perturbation theory in revPBE+D3, for the relaxed crystal."], "structure": {"cell": {"a": 7.019, "b": 7.306, "c": 7.644, "alpha": 81.69, "beta": 69.41, "gamma": 86.17}, "sites": [["K", "2i", 0.1958, 0.3398, 0.3375], ["K", "2i", 0.2558, 0.8823, 0.0654], ["Mo", "2i", 0.2616, 0.4091, 0.8002], ["Mo", "2i", 0.3256, 0.8498, 0.554], ["O", "2i", 0.0009, 0.5967, 0.1553], ["O", "2i", 0.1212, 0.9593, 0.7095], ["O", "2i", 0.2085, 0.7094, 0.4552], ["O", "2i", 0.3323, 0.2697, 0.9759], ["O", "2i", 0.352, 0.6482, 0.7672], ["O", "2i", 0.384, 0.3144, 0.5879], ["O", "2i", 0.4391, 0.031, 0.3591]], "relaxed_in": "revPBE+D3", "starting_structure": "a measured one from the Crystallography Open Database"}, "values": {"electronic_permittivity": 3.19, "static_permittivity": 10.5, "refractive_index": 1.785, "birefringence": 0.236, "lowest_optical_vibration_at_Γ_in_cm⁻¹": 48, "highest_vibration_at_Γ_without_the_longitudinal_shift_in_cm⁻¹": 919, "highest_vibration_at_Γ_with_the_longitudinal_shift_in_cm⁻¹": 929}, "notes_on_the_results": {"notes": ["Electronic permittivity ε∞, with the ions held: principal values of 2.76, 3.21 and 3.60, with a mean of 3.19. Well below the gap and above the vibrations, the mean gives a refractive index of 1.785, and the birefringence is 0.236.", "Born charges in e, as means over directions, with their range over an element's sites: K +1.31 to +1.38, Mo +3.83 to +4.73, O −2.04 to −1.38.", "Static permittivity, with the ions free and the cell held: principal values of 6.49, 9.45 and 15.6, with a mean of 10.5. Of the 7.31 that the ions add to the mean, 1.63 comes from the vibration at 81 cm⁻¹ (kinetic energy 55% K, 31% O and 14% Mo), 1.03 from that at 99 cm⁻¹ (77% K and 15% O) and 0.86 from that at 161 cm⁻¹ (80% O and 13% Mo). The lowest vibration that adds 0.1 or more is at 71 cm⁻¹ (57% K, 26% O and 17% Mo), and adds 0.54. The polar vibrations' mean frequency, weighted by what each adds and taken over inverse squares, is 108 cm⁻¹.", "Optical vibrations at Γ, without the longitudinal shift, run from 48 to 919 cm⁻¹, and number 63. The lowest one's kinetic energy is 42% K, 34% O and 25% Mo, and the highest one's 91% O. With the field that a long polar wave brings, the highest frequency in any direction is 929 cm⁻¹."]}, "run_times": {"this_calculation": ["Our DFT code, revPBE+D3 DFPT Γ-point phonons, permittivity and Born charges with their ground state (22 atoms, 36 k-points, further k-points of its own for the field's response): 29 s on 16 vCPUs (AMD EPYC)."]}}